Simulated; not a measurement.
{"formula": "SmAsSe", "space_group": "P4/nmm", "property": "electric field gradients and quadrupole couplings", "method": {"name": "r²SCAN", "program": "our DFT code", "known_error": "These runs use's own PAW data, which differ from the ground state's."}, "notes": ["The gradients are for atoms at rest. Vzz is the tensor's principal value of largest size. A coupling is the size of eQVzz/h, for the isotope's tabulated quadrupole moment Q (Stone, IAEA, INDC(NDS)-0833, 2021).", "In our tests on five metals of lanthanides with 4f in the core, each relaxed in both codes, our DFT code's and VASP's gradients at atoms other than the lanthanide and Pt differed by up to a quarter, and small ones and their asymmetries by more.", "Any hyperfine field from the 4f moments of Sm is left out.", "The remaining notes are on the crystal's structure and ground state.", "Sm is calculated as trivalent, with its 4f electrons held in the core, so their moment and levels are left out. Its PAW file is pslibrary's, regenerated with an added f projector that was set by agreement with VASP.", "Sm's empty 4f level may really lie below the conduction band, and narrow the gap."], "caution": "Some of these results are doubtful; see the notes after them.", "values": {"sites": {"Sm": {"Vzz_1e21_V_per_m2": null}, "As": {"Vzz_1e21_V_per_m2": -35.4, "asymmetry": 0.0, "Vzz_axis": "along c", "isotope": "75As", "quadrupole_coupling_size_MHz": 266, "highest_NQR_line_MHz": 133}, "Se": {"Vzz_1e21_V_per_m2": -3.97, "asymmetry": 0.0}}}, "structure": {"origin_choice": 2, "cell": {"a": 3.957, "c": 8.933}, "sites": [["Sm", "2c", 0.25, 0.25, 0.278], ["As", "2a", 0.75, 0.25, 0], ["Se", "2c", 0.25, 0.25, 0.625]], "relaxed_in": "r²SCAN", "starting_structure": "a calculated one from the Materials Project"}, "ground_state": {"method": "r²SCAN", "program": "our DFT code", "energy_above_hull_meV_per_atom": null, "magnetic_order_without_4f_moments": "none"}, "notes_on_the_results": {"notes": ["In 10²¹ V/m², Vzz comes out as +4.8 (asymmetry 0.00) at Sm. That isn't given as a value, since the 4f electrons are frozen as a round shell, which leaves out their own gradient.", "By Löwdin's projections in our DFT code, As's p orbital along the axis of Vzz holds 1.47 electrons, and the two across it 0.98 each on average. These counts move charge from anions to cations, so they compare only between sites with like neighbours, and to about 0.03 electron. In our tests such counts followed large changes of a gradient, but not always those of about 10%.", "At Se, a coarser mesh of k-points may change the gradient by up to a quarter, or by 0.04 × 10²¹ V/m² where it is small.", "The remaining notes are on the crystal's structure and ground state.", "We don't give the energy above the hull, which is in doubt."]}, "run_times": {"this_property": ["Our DFT code, r²SCAN single point with electric field gradients (6 atoms, 2,890 k-points): 80 s on 4 vCPUs (Intel Xeon).", "Our DFT code, r²SCAN single point with electric field gradients on a coarser k-mesh as a check (6 atoms, 1,280 k-points): 18 s on 4 vCPUs (Intel Xeon).", "Our DFT code, r²SCAN single point (6 atoms, 294 k-points): 10 s on 4 vCPUs (AMD EPYC).", "Together these used 7.2 vCPU-minutes."]}}